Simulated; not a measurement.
{"formula": "Sr3ZnPdO6", "space_group": "R-3c", "property": "electronic permittivity and Born charges", "method": {"name": "HSE06 perturbation theory, with the ions held, on the structure from r²SCAN", "program": "dft", "known_error": "In our tests of HSE06 on 19 crystals without moments, the electronic permittivity was typically 2% from the measured one, and at worst 35% too low."}, "notes": ["The indices and the reflectance, at normal incidence, hold well below the gap and above the vibrations, and the polarisability is by Clausius and Mossotti's relation. A single permittivity is a mean over directions, and the single index and the reflectance follow from the mean electronic permittivity. The principal indices are listed lowest first, and the birefringence is their spread.", "Tensors have x along a and y in the plane of a and b, and a Born tensor is that of the atom at its site's listed position, with a row for each direction of the field.", "The structure's stability wasn't tested in HSE06.", "The remaining notes are on the crystal's structure and ground state.", "The gap of an oxide of Zn, Cd, In or tetravalent Sn in r²SCAN is often half the real one."], "values": {"electronic_permittivity": 4.33, "refractive_index": 2.08, "principal_refractive_indices": [2.029, 2.029, 2.178], "birefringence": 0.149, "reflectance_below_the_gap": 0.123, "electronic_polarisability_Å3_per_formula_unit": 18.6, "electronic_permittivity_tensor": [[4.12, 0, 0], [0, 4.12, 0], [0, 0, 4.74]], "born_charges_e": [{"site": "Sr", "mean": 2.65, "tensor": [[2.71, 0, 0], [0, 2.95, 0.4], [0, 0.34, 2.29]]}, {"site": "Zn", "mean": 2.13, "tensor": [[1.33, 0, 0], [0, 1.33, 0], [0, 0, 3.72]]}, {"site": "Pd", "mean": 2.5, "tensor": [[2.15, 0.01, 0], [-0.01, 2.15, 0], [0, 0, 3.2]]}, {"site": "O", "mean": -2.1, "tensor": [[-1.67, 0.5, -0.22], [0.38, -2.32, 0.51], [-0.35, 0.68, -2.3]]}]}, "structure": {"cell": {"a": 9.607, "c": 11.12}, "sites": [["Sr", "18e", 0.3658, 0, 0.25], ["Zn", "6a", 0, 0, 0.25], ["Pd", "6b", 0, 0, 0], ["O", "36f", 0.0211, 0.1731, 0.3871]], "relaxed_in": "r²SCAN", "starting_structure": "a guess, made by putting other elements into another crystal's structure, and relaxing or resizing it with learned potentials"}, "ground_state": {"method": "r²SCAN", "program": "dft", "energy_above_hull_meV_per_atom": 0, "magnetic_order": "none"}, "run_times": {"this_property": ["HSE06 single point (22 atoms, 3×3×3 k-mesh): 16 s on 16 vCPUs (AMD EPYC).", "HSE06 DFPT permittivity and Born charges with their ground state (22 atoms, 3×3×3 k-mesh, further k-points of its own for the field's response): 49 s on 32 vCPUs (AMD EPYC).", "Together these used 30 vCPU-minutes."]}}